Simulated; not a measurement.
{"material": "amorphous Ge₁₃Sb₅Se₈₂", "family": "selector and phase-change alloys", "design": {"base": "Se", "second": "Sb", "second_percent": 5, "third": "Ge", "third_percent": 13, "fourth": null, "fourth_percent": 0}, "nominal_atomic_percent": {"Ge": 13.0, "Sb": 5.0, "Se": 82.0}, "method": "One cell of this glass, which learned potentials quenched from the melt and DFT then relaxed. One cell's values scatter about the glass's. The melts were cooled under a load, which was chosen to bring six trial glasses near their measured densities. So fast a quench leaves more disorder than a real glass has, and the composition may really crystallise or unmix. VASP then calculated the cells in r²SCAN+rVV10 at one k-point, without spin. A cell counts as relaxed if no force is over 0.15 eV/Å. A learned potential proposes how the ions follow a strain or a field, and directions in which it slides are pinned. That can leave one cell's modulus a fifth too high. The moduli are Voigt's averages, an upper bound. Neighbours are counted within 0.4 Å of the sum of their covalent radii but not across four-membered rings, and their means are over the atoms. The mean bond length averages each kind of bond's median. The formation energy is from the elements' crystals and molecules, whose runs had their own cutoff and k-meshes, with no correction. The electrons' responses are plain r²SCAN's. The spectrum is of independent electrons on a finer mesh, with the empty bands raised by HSE06's shift. Tauc's line is fitted where α is 100,000 to 400,000 per cm. The index is at 1550 nm, from that spectrum alone. The index leaves out the defects' absorption, below the Tauc gap or under 0.25 eV in r²SCAN. A nearly gapless cell's index can be a fifth from the others'.", "check_against_measurements": {"summary": "Against measurements on chalcogenide films and glasses, this method's mean error, and its root-mean-square error in a change, were: density 3% low and 4% (32 cases, and 1 with no value); Young's modulus 14% low and 20% (32 cases); index 7% high and 11% (18 cases); dielectric constant κ 4% high and 24% (8 cases, and 2 with no value); Tauc gap 22% low and 29% (27 cases). Over amorphous materials of all sorts, they were 1% high and 2% for 50 bond lengths, and 1% high and 13% for 53 coordination numbers. Between like materials the Tauc gap did no better than predicting no change. There were too few cases to judge dielectric constant κ. No formation energy or thermal conductivity was compared.", "properties": {"density": {"bar": "met", "least_change_taken_as_resolved": "10%"}, "Young's modulus": {"bar": "missed, with an error in a change of 20%, against a bar of 13% and 44% for predicting no change", "least_change_taken_as_resolved": "22%"}, "refractive index": {"bar": "missed, with an error in a change of 11%, against a bar of 3.5% and 22% for predicting no change", "least_change_taken_as_resolved": "13%"}, "mean bond length": {"bar": "missed, with an error in a change of 2.7% among films, against a bar of 2% and 22% for predicting no change", "least_change_taken_as_resolved": "4%"}, "mean coordination number": {"bar": "missed, with an error in a change of 13% (15% among films), against a bar of 10% and 69% for predicting no change", "least_change_taken_as_resolved": "17%"}}, "failed": {"Tauc gap, between like materials": "an error in a change of 29%, against a bar of 9% and 24% for predicting no change"}}, "atoms_in_the_cell": {"Ge": 13, "Sb": 6, "Se": 83}, "density_g_per_cm3": 4.422, "youngs_modulus_gpa": 13.398, "mean_coordination": 2.314, "mean_bond_length_angstrom": 2.41, "formation_energy_ev_per_atom": -0.072, "bulk_modulus_gpa": 10.733, "shear_modulus_gpa": 5.185, "failures": [], "structure_from_the_learned_potential": {"cubic_cell_side_angstrom": 14.657, "positions_angstrom": {"Ge": [[13.479, 7.264, 4.992], [9.086, 3.436, 2.412], [10.306, 1.617, 0.27], [10.332, 11.81, 1.895], [11.771, 4.198, 9.315], [6.939, 11.311, 1.24], [1.373, 3.639, 3.583], [3.227, 5.589, 10.69], [9.352, 3.387, 11.854], [0.931, 6.283, 13.289], [0.192, 10.526, 4.461], [13.399, 1.113, 8.303], [7.812, 5.138, 4.749]], "Sb": [[4.947, 14.47, 7.604], [1.722, 11.906, 1.855], [14.026, 11.794, 8.688], [0.333, 2.993, 0.167], [0.43, 0.887, 5.452], [6.252, 2.072, 4.995]], "Se": [[1.61, 10.82, 6.356], [4.17, 6.774, 12.53], [7.961, 6.619, 12.879], [13.096, 6.588, 2.757], [7.267, 4.96, 2.413], [12.206, 0.226, 0.663], [6.783, 6.873, 10.871], [2.546, 1.704, 12.821], [5.139, 12.296, 6.067], [5.027, 9.962, 1.404], [0.471, 12.307, 14.249], [3.89, 1.296, 5.739], [9.122, 13.657, 9.528], [1.592, 6.001, 3.142], [3.178, 11.597, 9.267], [11.705, 6.347, 8.29], [4.44, 9.653, 9.197], [4.913, 7.354, 3.664], [6.827, 8.07, 6.648], [12.324, 8.86, 10.91], [11.959, 0.136, 9.952], [9.659, 1.189, 12.678], [7.277, 0.772, 7.016], [14.451, 12.669, 3.511], [9.216, 13.856, 4.841], [2.478, 0.569, 10.873], [11.357, 4.636, 11.618], [8.324, 3.232, 9.708], [14.146, 2.589, 2.585], [8.089, 11.011, 13.839], [3.02, 5.617, 14.222], [8.671, 7.252, 5.467], [6.052, 4.423, 6.127], [12.548, 0.958, 6.099], [0.911, 0.153, 7.959], [10.062, 9.614, 11.166], [3.06, 0.619, 2.034], [3.001, 8.244, 7.878], [0.942, 3.427, 5.871], [0.526, 8.625, 13.465], [2.962, 12.451, 5.238], [10.407, 7.348, 0.483], [6.165, 13.537, 0.971], [2.624, 9.351, 14.32], [12.257, 10.414, 1.558], [9.568, 3.5, 4.734], [10.201, 2.61, 8.434], [5.989, 1.092, 11.651], [10.1, 12.059, 8.146], [12.879, 9.548, 5.378], [2.976, 2.308, 9.218], [13.316, 13.079, 10.837], [1.182, 10.856, 10.309], [7.7, 4.325, 13.295], [1.205, 9.47, 2.63], [6.038, 7.846, 1.662], [6.422, 13.372, 11.992], [8.538, 6.796, 9.318], [0.907, 5.471, 11.04], [9.075, 9.087, 9.139], [3.42, 2.943, 2.476], [4.88, 14.111, 2.925], [13.379, 1.333, 13.592], [8.468, 1.263, 1.733], [11.625, 9.343, 14.3], [2.568, 12.878, 13.404], [8.497, 10.662, 2.888], [6.906, 12.686, 9.857], [3.492, 10.751, 12.716], [13.762, 5.257, 14.364], [10.807, 7.372, 2.711], [11.116, 13.362, 3.536], [4.903, 1.55, 13.582], [13.943, 3.32, 8.977], [12.781, 9.477, 8.72], [9.715, 12.646, 14.367], [1.201, 6.92, 5.267], [12.003, 5.729, 6.033], [5.576, 9.166, 4.987], [10.865, 3.847, 0.895], [3.972, 6.25, 8.532], [8.841, 11.954, 6.16], [4.525, 3.584, 10.392]]}}, "structure_relaxed_by_dft": {"cubic_cell_side_angstrom": 14.566, "positions_angstrom": {"Ge": [[13.392, 7.08, 5.112], [9.026, 3.519, 2.408], [10.188, 1.594, 0.276], [10.182, 11.589, 1.721], [11.859, 4.268, 9.489], [6.746, 11.209, 1.23], [1.318, 3.516, 3.416], [3.254, 5.431, 10.556], [9.274, 3.496, 11.873], [1.181, 6.178, 13.333], [0.203, 10.352, 4.526], [13.32, 1.111, 8.265], [7.673, 5.221, 4.744]], "Sb": [[4.988, 14.205, 7.359], [1.615, 11.759, 1.866], [13.967, 11.876, 8.442], [0.442, 2.73, 14.541], [0.439, 0.786, 5.411], [6.24, 2.107, 4.888]], "Se": [[1.731, 10.631, 6.361], [4.132, 6.968, 12.17], [7.898, 6.831, 12.794], [12.657, 6.297, 2.997], [7.185, 5.025, 2.381], [12.09, 0.148, 0.495], [6.929, 7.136, 10.677], [3.274, 2.016, 12.694], [5.191, 12.064, 5.778], [4.79, 10.057, 1.833], [0.374, 12.279, 14.177], [3.9, 1.108, 5.452], [9.13, 13.491, 9.27], [1.188, 5.873, 2.929], [3.352, 11.623, 9.085], [12.015, 6.466, 8.606], [3.972, 9.399, 9.499], [4.526, 7.091, 3.813], [6.506, 7.706, 6.983], [12.53, 9.24, 11.099], [11.85, 0.206, 9.927], [9.401, 1.247, 12.625], [7.268, 0.785, 6.891], [14.242, 12.453, 3.559], [9.075, 13.846, 4.513], [2.562, 0.813, 10.941], [11.386, 4.596, 11.8], [8.346, 3.43, 9.679], [14.193, 2.195, 2.385], [7.78, 10.593, 13.733], [3.4, 5.823, 14.107], [8.253, 7.434, 5.458], [5.969, 4.386, 6.15], [12.458, 0.838, 6.077], [0.933, 0.176, 7.938], [10.226, 9.983, 10.908], [3.268, 0.804, 1.636], [1.967, 8.239, 8.903], [0.909, 3.351, 5.713], [0.641, 8.504, 13.223], [2.934, 12.364, 5.201], [9.783, 7.31, 1.045], [6.2, 13.47, 0.842], [2.647, 9.378, 14.239], [12.12, 10.184, 1.544], [9.496, 3.636, 4.734], [10.254, 2.836, 8.45], [6.173, 0.653, 10.896], [10.305, 12.137, 7.773], [12.848, 9.369, 5.533], [3.131, 2.327, 9.0], [12.876, 12.762, 10.671], [1.327, 12.021, 10.218], [7.538, 4.542, 13.148], [1.147, 9.304, 2.645], [5.881, 7.951, 2.104], [6.412, 12.859, 11.427], [8.834, 6.883, 9.337], [1.069, 4.897, 11.317], [9.431, 9.141, 8.925], [3.478, 3.056, 2.359], [4.912, 14.106, 2.793], [13.195, 1.296, 13.311], [8.347, 1.337, 1.776], [11.379, 8.76, 14.459], [2.486, 12.973, 13.493], [8.373, 10.551, 2.841], [6.989, 12.286, 9.269], [3.489, 10.884, 12.711], [14.032, 5.174, 0.054], [10.502, 7.409, 3.206], [10.957, 13.336, 3.182], [5.704, 1.455, 12.954], [13.943, 3.29, 8.941], [13.219, 9.393, 8.89], [9.476, 12.22, 14.064], [1.204, 6.745, 5.126], [11.905, 5.733, 6.36], [4.773, 8.569, 5.589], [10.792, 3.829, 0.832], [3.14, 6.304, 8.351], [8.95, 11.928, 5.878], [4.743, 3.646, 10.006]]}}, "run_times": ["melt and quench on a learned NEP in LAMMPS, and an anneal on PET-MAD-S 1.6, 6 runs (97 to 102 atoms): 985 to 1,339 s each on 4 vCPUs (AMD EPYC).", "r²SCAN+rVV10 relaxation in VASP, 6 runs (97 to 102 atoms): 370 to 2,377 s each on 16 vCPUs (AMD EPYC, Intel Xeon).", "r²SCAN response to a field in VASP, with no result: 104 s on 16 vCPUs (AMD EPYC).", "r²SCAN+rVV10 elastic constants in VASP, 6 runs (97 to 102 atoms): 878 to 2,008 s each on 16 vCPUs (AMD EPYC, Intel Xeon).", "HSE06 levels in VASP, 4 runs (97 to 102 atoms): 215 to 288 s each on 16 vCPUs (AMD EPYC).", "r²SCAN optical spectrum in VASP, 4 runs (97 to 102 atoms): 747 to 1,103 s each on 16 vCPUs (AMD EPYC, Intel Xeon).", "r²SCAN response to a field in VASP, 3 runs (98 to 102 atoms): 2,368 to 3,530 s each on 16 vCPUs (AMD EPYC).", "r²SCAN+rVV10 force constants in VASP, 3 runs (98 to 102 atoms): 470 to 765 s each on 16 vCPUs (AMD EPYC)."]}